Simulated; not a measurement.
{"formula": "Dy2Ni12As7", "space_group": "P-6", "property": "orbital make-up of the electronic states", "method": {"name": "r²SCAN, with Löwdin's projections of the states", "program": "our DFT code", "known_error": "In our tests on 61 crystals, our DFT code and VASP agreed within 0.05 eV on a centre and 1 point on a share nine times in ten, but another choice of orbitals often changes a share by 10 to 60% of itself, and typically moves a centre by 0.1 eV, or by 0.3 for an early metal's d and 0.7 for a metal's p."}, "notes": ["Our DFT code projects the states on free atoms' orbitals, made orthogonal by Löwdin's method, and our own script averages over energy, so counts and shares are approximate.", "A shell's centre is the mean energy of the middle 80% of its filled states, over all its element's atoms, and its marks are the means around their 10% and 90% points. Its count includes its share of the bonds, so a formally empty shell has one too.", "Energies are from the Fermi level, and states are counted down to −12 eV, or −17 for Dy 5d, As 4s and As 4p. A shell may have gaps between its marks, so its centre is a mean and needn't be a level. Weight in a distant band can pull a mark far out, and the centre too.", "Densities of states are of both spins, and are converged to about 5%, except beside narrow peaks and in dips. Those at the Fermi level are averaged over about 0.1 eV, so beside a steep edge they take in its tail.", "The rest of the states lies in shells that aren't named, such as most elements' outer s, or in no orbital, as between the atoms. Most metals' empty p shells aren't projected on, so their neighbours' counts and shares take in part of that weight.", "The d shell of Dy is wide enough to take in part of the neighbours' states, so its weight in the filled states and at the Fermi level can be too high.", "The remaining notes are on the crystal's structure and ground state.", "Dy is calculated as trivalent, with its 4f electrons held in the core, so their moment and levels are left out. Its PAW file is pslibrary's, regenerated with an added f projector that was set by agreement with VASP."], "structure": {"cell": {"a": 9.282, "c": 3.804}, "sites": [["Dy", "1a", 0, 0, 0], ["Dy", "1d", "1/3", "2/3", 0.5], ["Ni", "3j", 0.1033, 0.3915, 0], ["Ni", "3j", 0.3875, 0.2053, 0], ["Ni", "3k", 0.0435, 0.7596, 0.5], ["Ni", "3k", 0.5521, 0.1232, 0.5], ["As", "1e", "2/3", "1/3", 0], ["As", "3j", 0.0715, 0.623, 0], ["As", "3k", 0.2606, 0.0356, 0.5]], "relaxed_in": "r²SCAN", "starting_structure": "a calculated one from the Materials Project"}, "values": {"filled_shells": {"Dy 5d": {"electrons_per_atom": 2.4, "centre_eV": -3.36, "lower_mark_eV": null, "upper_mark_eV": -0.4}, "Ni 3d": {"electrons_per_atom": 8.9, "centre_eV": -2.13, "lower_mark_eV": -4.1, "upper_mark_eV": -0.8}, "As 4s": {"electrons_per_atom": 1.6, "centre_eV": -12.64, "lower_mark_eV": -13.6, "upper_mark_eV": -8.6}, "As 4p": {"electrons_per_atom": 3.8, "centre_eV": -5.04, "lower_mark_eV": -7.0, "upper_mark_eV": -2.0}}, "states_at_the_fermi_level_per_eV_per_atom": 0.51, "mean_states_per_eV_per_atom_in_ranges_from_the_fermi_level": {"−1.5 to 0 eV": 1.0, "−0.3 to 0 eV": 0.76, "0 to 0.3 eV": 0.4, "0 to 1.5 eV": 0.41}, "shares_at_the_fermi_level_percent": {"Ni 3d": 67, "As 4p": 19, "Dy 5d": 9, "As 4s": 2, "the rest": 4}, "states_at_the_fermi_level_per_eV_per_atom_of_its_element": {"Dy 5d": 0.47, "Ni 3d": 0.6, "As 4s": 0.023, "As 4p": 0.29}}, "ground_state": {"method": "r²SCAN", "program": "our DFT code", "energy_above_hull_meV_per_atom": 0, "magnetic_order_without_4f_moments": "none"}, "notes_on_the_results": {"notes": ["Part of Dy 5d lies far down, among the s bands, which pull its lower mark down to −10.0 eV, so that isn't given as a value.", "Within 1.5 eV of the Fermi level the density of states, per eV and atom and averaged over about 0.1 eV, is highest (2.40) at the lower end of that range. Within 1.5 eV of the Fermi level it is lowest (0.29) at the upper end of that range."]}, "run_times": {"this_property": ["Our DFT code, r²SCAN single point with density of states (21 atoms, 225 k-points, 1,088-point k-mesh for the density of states): 98 s on 16 vCPUs (AMD EPYC)."]}}